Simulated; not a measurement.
{"formula": "La2CuGe6", "space_group": "Amm2", "property": "relaxed structure and formation energy", "method": {"name": "r²SCAN", "program": "dft", "known_error": "On alloys and other crystals with few anions or none in our tests, it missed measured formation enthalpies by 0.05 eV per atom and volumes by 1.5% on average."}, "notes": ["A learned potential took the relaxation's first steps, and DFT finished it. No distortion of lower symmetry was looked for, except any that an order of spins or orbitals brings, so the crystal may be unstable against one.", "The hull is built from a list of measured and predicted phases of these elements, in the same method. Most of those were relaxed by a learned potential and then loosely by DFT, which in a few left the potential's cell as it was.", "In our tests the cohesive energies of 22 transition metals missed by 0.4 eV per atom on average, and a compound carries its elements' errors in proportion.", "The states at the Fermi level are averaged over about 0.1 eV.", "A label such as La1 counts that element's sites, in the structure's order.", "The formation energy is relative to double hcp La, fcc Cu and diamond Ge.", "Our list of phases has no other structure of this formula, so none was compared."], "structure": {"cell": {"a": 4.238, "b": 4.113, "c": 22.183}, "sites": [["La", "2a", 0, 0, 0], ["La", "2a", 0, 0, 0.3303], ["Cu", "2b", 0.5, 0, 0.5568], ["Ge", "2a", 0, 0, 0.6127], ["Ge", "2a", 0, 0, 0.7233], ["Ge", "2b", 0.5, 0, 0.1134], ["Ge", "2b", 0.5, 0, 0.2243], ["Ge", "2b", 0.5, 0, 0.4483], ["Ge", "2b", 0.5, 0, 0.8818]], "relaxed_in": "r²SCAN", "before_relaxation": {"source": "a calculated one from the Materials Project", "space_group": "Amm2", "cell": {"a": 4.228, "b": 4.175, "c": 22.278}, "sites": [["La", "2a", 0, 0, 0], ["La", "2a", 0, 0, 0.3309], ["Cu", "2b", 0.5, 0, 0.5568], ["Ge", "2a", 0, 0, 0.6127], ["Ge", "2a", 0, 0, 0.7237], ["Ge", "2b", 0.5, 0, 0.1137], ["Ge", "2b", 0.5, 0, 0.2253], ["Ge", "2b", 0.5, 0, 0.4481], ["Ge", "2b", 0.5, 0, 0.8821]]}}, "values": {"formation_energy_eV_per_atom": -0.488, "energy_above_hull_meV_per_atom": 68, "cohesive_energy_eV_per_atom": 4.38, "band_gap_eV": 0.0, "states_at_fermi_level_per_eV_per_atom": 0.27, "unenhanced_sommerfeld_coefficient_mJ_per_K2_per_mol_of_atoms": 0.64, "density_g_per_cm3": 6.67, "volume_Å3_per_atom": 21.48, "magnetic_order": "none", "dimensions_of_bonding": 3, "is_polar": true, "nearest_neighbours_Å": {"Cu–Ge": 2.41, "Ge–Ge": 2.45, "La–Ge": 3.14}, "neighbours": {"La1": "10 Ge at 3.17 to 3.37 Å and 4 Cu at 3.21 Å", "La2": "10 Ge at 3.14 to 3.37 Å", "Cu": "5 Ge (3 at 2.41 and 2 at 2.46 Å) and 4 La at 3.21 Å", "Ge1 and Ge3": "1 Ge at 2.45 to 2.46 Å, 2 Cu at 2.41 to 2.46 Å and 2 La at 3.24 to 3.29 Å [4 more Ge at 2.95 Å]", "Ge2 and Ge4": "1 Ge at 2.45 to 2.46 Å and 2 La at 3.14 to 3.16 Å [4 more Ge at 2.95 Å]", "Ge5": "1 Cu at 2.41 Å, 2 Ge at 2.53 Å and 6 La (4 at 3.17 and 2 at 3.37 Å)", "Ge6": "2 Ge at 2.53 Å (109° apart) and 6 La (4 at 3.17 and 2 at 3.37 Å)"}, "lowest_mixture_of_other_formulas": [{"formula": "LaCuGe2", "space_group": "Cmcm", "share_of_atoms": 0.444, "formation_energy_eV_per_atom": -0.678, "structure_is_from": "the Materials Project"}, {"formula": "La6Ge11", "space_group": "P2_1/c", "share_of_atoms": 0.315, "formation_energy_eV_per_atom": -0.808, "structure_is_from": "the Materials Project"}, {"formula": "Ge", "share_of_atoms": 0.241}], "energy_above_that_mixture_meV_per_atom": 68}, "notes_on_the_results": {"notes": ["The relaxed crystal is itself among the listed phases, one from the Materials Project, and the Materials Project or the COD lists a sample in its space group.", "No lower state came from starting with parallel spins."]}, "run_times": {"relaxation_and_ground_state": ["r²SCAN single point, 5 runs (9 atoms): from 16 s (243 k-points, light settings) to 1.7 min (243 k-points, spin-polarised, light settings) on 4 vCPUs, summing to 5.2 min.", "r²SCAN relaxation (9 atoms, 243 k-points, 5 steps): 39 s on 16 vCPUs (AMD EPYC).", "r²SCAN single point with band energies (9 atoms, 240 k-points, bands at 254 k-points): 24 s on 16 vCPUs (AMD EPYC).", "Together these used 37 vCPU-minutes."]}}